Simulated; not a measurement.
{"formula": "Ca3Zn2Si3", "space_group": "Cmcm", "property": "orbital make-up of the electronic states", "method": {"name": "r²SCAN, with Löwdin's projections of the states", "program": "our DFT code", "known_error": "In our tests on 61 crystals, our DFT code and VASP agreed within 0.05 eV on a centre and 1 point on a share nine times in ten, but another choice of orbitals often changes a share by 10 to 60% of itself, and typically moves a centre by 0.1 eV, or by 0.3 for an early metal's d and 0.7 for a metal's p."}, "notes": ["Our DFT code projects the states on free atoms' orbitals, made orthogonal by Löwdin's method, and our own script averages over energy, so counts and shares are approximate.", "A shell's centre is the mean energy of the middle 80% of its filled states, over all its element's atoms, and its marks are the means around their 10% and 90% points. Its count includes its share of the bonds, so a formally empty shell has one too.", "In our tests against measurement (in arXiv:1505.05245 and arXiv:2007.11150), r²SCAN put the d states of Zn and Cd 1.6 to 3.2 eV too high.", "Energies are from the Fermi level, and states are counted down to −17 eV. A shell may have gaps between its marks, so its centre is a mean and needn't be a level. Weight in a distant band can pull a mark far out, and the centre too.", "Densities of states are of both spins, and are converged to about 5%, except beside narrow peaks and in dips. Those at the Fermi level are averaged over about 0.1 eV, so beside a steep edge they take in its tail.", "The rest of the states lies in shells that aren't named, such as most elements' outer s, or in no orbital, as between the atoms. Most metals' empty p shells aren't projected on, so their neighbours' counts and shares take in part of that weight.", "The empty d shell of Ca is projected on for the shares, and not for the counts.", "The d shell of Ca is wide enough to take in part of the neighbours' states, so its weight at the Fermi level can be too high."], "values": {"filled_shells": {"Zn 3d": {"electrons_per_atom": 10.0, "centre_eV": -7.97, "lower_mark_eV": -8.3, "upper_mark_eV": -7.6}, "Si 3p": {"electrons_per_atom": 4.0, "centre_eV": -2.64, "lower_mark_eV": -6.0, "upper_mark_eV": -0.9}}, "states_at_the_fermi_level_per_eV_per_atom": 0.32, "mean_states_per_eV_per_atom_in_ranges_from_the_fermi_level": {"−1.5 to 0 eV": 0.33, "−0.3 to 0 eV": 0.23, "0 to 0.3 eV": 0.44, "0 to 1.5 eV": 0.44}, "shares_at_the_fermi_level_percent": {"Ca 3d": 45, "Si 3p": 24, "Zn 3d": 1, "the rest": 30}, "states_at_the_fermi_level_per_eV_per_atom_of_its_element": {"Ca 3d": 0.39, "Zn 3d": 0.008, "Si 3p": 0.21}}, "structure": {"cell": {"a": 4.206, "b": 11.003, "c": 15.079}, "sites": [["Ca", "4c", 0, 0.0611, 0.25], ["Ca", "8f", 0, 0.3548, 0.0992], ["Zn", "8f", 0, 0.3558, 0.617], ["Si", "4c", 0, 0.7757, 0.25], ["Si", "8f", 0, 0.0766, 0.0537]], "relaxed_in": "r²SCAN", "starting_structure": "a calculated one from the Alexandria database"}, "ground_state": {"method": "r²SCAN", "program": "our DFT code", "energy_above_hull_meV_per_atom": 69, "magnetic_order": "none"}, "notes_on_the_results": {"notes": ["Within 1.5 eV of the Fermi level the density of states, per eV and atom and averaged over about 0.1 eV, is highest (0.61) at the lower end of that range. Within 1.5 eV of the Fermi level it is lowest (0.18) at −0.30 eV."]}, "run_times": {"this_property": ["Our DFT code, r²SCAN single point with density of states, 2 runs (16 atoms, 243 k-points, 1,445-point k-mesh for the density of states): 55 to 71 s each on 16 vCPUs (Intel Xeon).", "Of these, the runs added for the analysis of the shells (methods run: r²SCAN) used 15 vCPU-minutes.", "Of these, the runs added for the analysis of the Fermi level (methods run: r²SCAN) used 19 vCPU-minutes.", "A calculation may also rest on runs that weren't added for it."]}}